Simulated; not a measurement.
{"formula": "Hf4NbAl3", "space_group": "P4/mmm", "property": "optical response and colour of a metal", "method": {"name": "r²SCAN", "program": "dft", "known_error": "In our tests on 21 metals, its reflectance near 633 nm missed the measured one by 4 percentage points in the median, but by 19 to 28 in copper, TiN and AuAl₂, and in an earlier test by 38 in VN."}, "notes": ["The spectrum is that of independent particles, without local fields or spin–orbit coupling. The free electrons' damping isn't calculated, but taken as 0.1 eV. The transitions between bands are smeared by 0.1 eV, and their lifetimes, which would smooth peaks and dips, are left out.", "A reflectance is a flat surface's at normal incidence, and the colour is that of its mirror reflection in daylight. They and ε are means over polarisations. The film is free-standing and has that mean ε, and the sunlight is AM1.5G. The sphere is far smaller than the wavelength, and a value for a range is a mean over photon energy.", "The lowest plasmon is taken as the first energy at which ε₁ rises through zero with an ε₂ under 2, or under 5 if that zero is sharp. The strongest peak of energy loss can lie far higher. Over 8 eV ε₁ often grazes zero, so the plasmon can be many eV wide, and another zero could have counted. Its energy hasn't been tested against measurement."], "caution": "The crystal's structure or ground state is in some doubt; see the notes after the results.", "values": {"unscreened_plasma_energy_of_free_electrons_eV": 2.3, "least_unscreened_plasma_energy_over_polarisations_eV": 2.07, "polarisation_of_plasmon_and_onset": "along c", "lowest_plasmon_eV": 16.08, "interband_onset_eV": null, "reflectance_percent": {"450 nm": 58, "550 nm": 59, "633 nm": 59, "650 nm": 59}, "permittivity_at_633_nm": {"ε1": 5.7, "ε2": 34}, "interband_ε2": {"0.5 eV": 28, "0.75 eV": 30, "1 eV": 37, "1.25 eV": 38, "1.5 eV": 35, "2 eV": 33, "3 eV": 20, "5 eV": 7.3}, "colour_CIELAB": {"L*": 81, "a*": 1, "b*": 1, "C*": 1}, "sunlight_absorbed_by_an_opaque_piece_percent": 42, "daylight_through_a_10_nm_film_percent": 15, "width_of_hyperbolic_range_eV": 0.0, "absorption_of_a_small_sphere_in_water_um2_per_um3": {"400 to 700 nm": 10, "700 to 1350 nm": 3.0}, "mean_interband_ε2_from_800_to_2500_nm": 34}, "structure": {"cell": {"a": 4.758, "c": 6.7}, "sites": [["Hf", "4i", 0, 0.5, 0.2485], ["Nb", "1a", 0, 0, 0], ["Al", "1b", 0, 0, 0.5], ["Al", "1c", 0.5, 0.5, 0], ["Al", "1d", 0.5, 0.5, 0.5]], "relaxed_in": "r²SCAN", "starting_structure": "a calculated one from the Alexandria database"}, "ground_state": {"method": "r²SCAN", "program": "dft", "energy_above_hull_meV_per_atom": 88, "magnetic_order": "none"}, "notes_on_the_results": {"notes": ["The free electrons' plasma energy is 2.30 eV (2.1 across c and 2.7 along c). The plasmon is given for light polarised along c, where the crystal conducts best. That polarisation's ε₁ first rises through zero at 0.43 eV, but with an ε₂ of 33 that is too damped to count as a plasmon. The lowest zero that is sharp, or has little loss, is the plasmon at 16.08 eV.", "Up to 8 eV, the mean ε₂ of the transitions between bands has a local peak of 38 at 1.2 eV. For light polarised along c, the ε₂ of the transitions between bands is already over 1 at 0.3 eV, the lowest energy that is looked at, so no onset is given. A clear window, in which it stays under 1 just above the plasmon, is looked for only where the plasmon lies under 5 eV.", "The absorption of a small sphere of it in water has no strong, clear peak between 0.5 and 5 eV, but rises to 75 μm² per μm³ by 5 eV. The sphere's plasmon needs ε₁ near −3.5 and a small ε₂.", "From 2.52 eV to 2.90 eV, ε₁ is negative for one polarisation and positive for another, and that is the widest of several such stretches. But to count as hyperbolic it has to be larger in size than ε₂ in both, and no such range is 0.05 eV wide. Within that stretch it comes nearest at 2.61 eV, where ε is −1.8 + 25i across c and 1.5 + 23i along c.", "The remaining notes are on the crystal's structure and ground state.", "The crystal's relaxation moved far from the starting structure.", "The crystal's relaxation began in space group Pmma with 16 atoms in the primitive cell, and ended within 0.03 Å of the higher symmetry of space group P4/mmm."]}, "run_times": {"this_property": ["r²SCAN single point with independent-particle optics (8 atoms, 392 k-points, 196-point k-mesh for the optics, 134 bands, k·p interpolation between the k-points): 84 s on 4 vCPUs (Intel Xeon)."]}}